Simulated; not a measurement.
{"formula": "C18H20B2F6MnN12Sb", "space_group": "P-1", "property": "relaxed structure and formation energy", "method": {"name": "r²SCAN+rVV10", "program": "dft", "known_error": "On molecular and organic crystals with hydrogen in our tests, none with a Hubbard U, it put 14 formation energies 0.1 eV per atom below their measured enthalpies, and made volumes 5% too small, on average. Its competing phases and elements may have used any of our builds. Put on one zero, their energies agreed within 0.13 meV per atom in nine of ten, but about one magnetic run in fifty ended in another state."}, "notes": ["The values with spin–orbit coupling rest on a further run, with no atom moved and the spins started along c. All the others leave it out.", "The hull is built from a list of measured and predicted phases of these elements, in the same method. Most of those were relaxed by a learned potential and then loosely by DFT, which in a few left the potential's cell as it was.", "In our tests the cohesive energies of 22 transition metals missed by 0.4 eV per atom on average, and a compound carries its elements' errors in proportion.", "The formation energy leaves out zero-point energy, which matters with so much hydrogen.", "The cohesive energy is relative to free atoms, and not to free molecules.", "An organic compound can lie far above the hull and still keep, since its bonds change only over high barriers.", "The groups are judged by their atoms' distances, and leave out bonds to metals.", "A label such as C1 counts that element's sites, in the structure's order.", "Our list of phases has no other structure of this formula, so none was compared.", "Without a U, the gap in r²SCAN+rVV10 of a compound with moments on an open d shell can be several times too narrow.", "r²SCAN+rVV10 can choose the wrong magnetic order, or give one to a crystal that really has none."], "caution": "Some of these results are doubtful; see the notes after them.", "structure": {"cell": {"a": 7.385, "b": 8.658, "c": 9.874, "alpha": 99.71, "beta": 91.84, "gamma": 107.48}, "sites": [["Mn", "1a", 0, 0, 0], ["Sb", "1g", 0, 0.5, 0.5], ["B", "2i", 0.1395, 0.9076, 0.2664], ["C", "2i", 0.1498, 0.7108, 0.9141], ["C", "2i", 0.1966, 0.1326, 0.641], ["C", "2i", 0.2222, 0.6063, 0.9761], ["C", "2i", 0.2233, 0.6599, 0.1168], ["C", "2i", 0.3231, 0.2968, 0.1508], ["C", "2i", 0.3343, 0.0774, 0.8203], ["C", "2i", 0.3686, 0.1213, 0.692], ["C", "2i", 0.3996, 0.2, 0.3287], ["C", "2i", 0.4472, 0.3396, 0.2695], ["N", "2i", 0.0703, 0.0975, 0.7343], ["N", "2i", 0.1099, 0.8206, 0.0112], ["N", "2i", 0.1533, 0.0632, 0.8453], ["N", "2i", 0.1567, 0.7893, 0.1358], ["N", "2i", 0.2074, 0.142, 0.1393], ["N", "2i", 0.2554, 0.0831, 0.2494], ["H", "2i", 0.1226, 0.7125, 0.8066], ["H", "2i", 0.1554, 0.1651, 0.5465], ["H", "2i", 0.1929, 0.8733, 0.3696], ["H", "2i", 0.2623, 0.5039, 0.9231], ["H", "2i", 0.2639, 0.6151, 0.2049], ["H", "2i", 0.3108, 0.3663, 0.0723], ["H", "2i", 0.4289, 0.0559, 0.8955], ["H", "2i", 0.461, 0.1768, 0.4206], ["H", "2i", 0.4426, 0.5458, 0.6923], ["H", "2i", 0.5005, 0.1435, 0.6439], ["F", "2i", -0.0016, 0.2917, 0.4005], ["F", "2i", 0.0995, 0.4515, 0.6613], ["F", "2i", 0.251, 0.5963, 0.4532]], "relaxed_in": "r²SCAN+rVV10", "before_relaxation": {"source": "a measured one from the Crystallography Open Database", "space_group": "P-1", "cell": {"a": 7.552, "b": 8.871, "c": 9.984, "alpha": 99.1, "beta": 91.78, "gamma": 108.52}, "sites": [["Mn", "1a", 0, 0, 0], ["Sb", "1g", 0, 0.5, 0.5], ["B", "2i", 0.1439, 0.9122, 0.264], ["C", "2i", 0.1446, 0.7177, 0.9157], ["C", "2i", 0.1873, 0.1347, 0.6422], ["C", "2i", 0.2167, 0.6166, 0.9776], ["C", "2i", 0.222, 0.6708, 0.1163], ["C", "2i", 0.3187, 0.296, 0.1465], ["C", "2i", 0.3259, 0.0829, 0.8188], ["C", "2i", 0.3577, 0.1271, 0.6915], ["C", "2i", 0.3985, 0.2023, 0.3217], ["C", "2i", 0.4428, 0.3392, 0.2626], ["N", "2i", 0.0639, 0.0971, 0.7353], ["N", "2i", 0.1094, 0.8265, 0.0109], ["N", "2i", 0.148, 0.0649, 0.8451], ["N", "2i", 0.1586, 0.7975, 0.1346], ["N", "2i", 0.2056, 0.1427, 0.1359], ["N", "2i", 0.256, 0.0858, 0.2452], ["H", "2i", 0.1237, 0.7104, 0.8203], ["H", "2i", 0.1624, 0.162, 0.5569], ["H", "2i", 0.192, 0.883, 0.3525], ["H", "2i", 0.254, 0.5297, 0.9341], ["H", "2i", 0.2634, 0.6259, 0.1866], ["H", "2i", 0.3145, 0.3651, 0.0837], ["H", "2i", 0.417, 0.0676, 0.8782], ["H", "2i", 0.4591, 0.1923, 0.4031], ["H", "2i", 0.4628, 0.5597, 0.7057], ["H", "2i", 0.471, 0.1475, 0.6481], ["F", "2i", 0.002, 0.2995, 0.4057], ["F", "2i", 0.101, 0.4587, 0.6593], ["F", "2i", 0.2432, 0.5996, 0.4524]]}}, "values": {"formation_energy_eV_per_atom": -0.392, "energy_above_hull_meV_per_atom": 276, "cohesive_energy_eV_per_atom": 4.85, "band_gap_eV": 1.16, "gap_is_direct": true, "least_direct_gap_eV": 1.16, "density_g_per_cm3": 2.01, "volume_Å3_per_atom": 9.86, "magnetic_order": "ferromagnetic", "kind_of_order_is_decided_in_this_method": false, "net_moment_μB_per_formula_unit": 2.0, "formation_energy_with_spin_orbit_eV_per_atom": -0.391, "band_gap_with_spin_orbit_eV": 1.16, "covalent_groups_of_non_metals_per_formula_unit": {"C9H10BN6": 2}, "dimensions_of_bonding": 0, "is_polar": false, "nearest_neighbours_Å": {"C–H": 1.08, "B–H": 1.2, "C–N": 1.34, "Sb–F": 1.89, "Mn–N": 1.97}, "neighbours": {"Mn": "6 N (2 at 1.97 and 4 at 1.98 Å) [MnN₆ octahedron]", "Sb": "6 F (2 at 1.89 and 4 at 1.90 Å) [SbF₆ octahedron]", "B": "1 H at 1.20 Å and 3 N at 1.54 Å", "C1, C2, C4, C5, C6 and C8": "1 H at 1.08 Å, 1 N at 1.34 Å and 1 C at 1.39 Å (N–C–C 108 to 110°)", "C3, C7 and C9": "1 H at 1.08 Å and 2 C at 1.39 Å (C–C–C 105°)", "N1, N4 and N6": "1 C at 1.34 Å, 1 N at 1.36 Å (C–N–N 109 to 110°) and 1 B at 1.54 Å", "N2, N3 and N5": "1 C at 1.34 Å, 1 N at 1.36 Å (C–N–N 107°) and 1 Mn at 1.97 to 1.98 Å", "H1, H2, H4, H5, H6, H7, H8, H9 and H10": "1 C at 1.08 Å", "H3": "1 B at 1.20 Å", "F1, F2 and F3": "1 Sb at 1.89 to 1.90 Å"}, "lowest_mixture_of_other_formulas": [{"formula": "NH4F", "space_group": "P-43m", "share_of_atoms": 0.3, "formation_energy_eV_per_atom": -0.962, "structure_is_from": "our own calculations"}, {"formula": "C", "share_of_atoms": 0.267}, {"formula": "C3H6N6", "space_group": "P2_1/c", "share_of_atoms": 0.167, "formation_energy_eV_per_atom": -0.23}, {"formula": "NH4MnF3", "space_group": "Pnma", "share_of_atoms": 0.15, "formation_energy_eV_per_atom": -1.636, "structure_is_from": "the Materials Project"}, {"formula": "BN", "space_group": "P6_3/mmc", "share_of_atoms": 0.067, "formation_energy_eV_per_atom": -1.409, "structure_is_from": "the Materials Project"}, {"formula": "N2", "space_group": "P4_2/mnm", "share_of_atoms": 0.033, "formation_energy_eV_per_atom": -0.047, "structure_is_from": "the Materials Project"}, {"formula": "Sb", "share_of_atoms": 0.017}], "energy_above_that_mixture_meV_per_atom": 276}, "measured": ["Measured at 120 K: a = 7.552 Å, b = 8.871 Å, c = 9.984 Å, α = 99.10°, β = 91.78° and γ = 108.52° (Inorganic Chemistry, 2007; COD 4327237). The relaxed volume is 5.2% smaller. In the measured cell, the relaxed fractional coordinates put every atom but H within 0.12 Å of its measured place, and every H within 0.27 Å. A measured place of H is often rough, above all where it was found with X-rays, which hardly see H and put it too near the atom that it is bonded to."], "notes_on_the_results": {"notes": ["DFT reaches this structure both by itself and after a learned potential has taken the relaxation's first steps. No distortion of lower symmetry was looked for, except any that an order of spins or orbitals brings, so the crystal may be unstable against one.", "Another state ties with parallel spins, which are shown by convention.", "Its volume ends 5% smaller than in the measured structure from which it began. The calculation leaves out thermal and zero-point expansion.", "The strongest bonds, judged by their lengths, form separate MnB₂C₁₈N₁₂H₂₀ and SbF₆ groups, and the shortest contact between those is H–H at 2.13 Å. That joins two of one kind of part, and not parts of different kinds. Between atoms other than H it is C–F at 2.99 Å.", "The formation energy is relative to antiferromagnetic δ-Mn (lower in r²SCAN+rVV10 than its usual form), rhombohedral Sb, α-rhombohedral B, graphite, N₂ molecules, H₂ molecules and F₂ molecules.", "The NH₄F in the mixture lies 11 meV per atom below a measured form, which is in space group P6_3mc (COD 2107259).", "The magnetic order is undecided, since the lowest states are too close to rank with confidence. The spins lie 7.4 Å or more apart and hardly couple, so they would be paramagnetic at all but the lowest temperatures.", "The gap depends on the order: in r²SCAN+rVV10 and on the same k-points, another state, with opposed spins and no net moment, has a gap that is 0.09 eV wider.", "The band gap is direct, at the zone-boundary point k = (0.5, −0.5, 0.5). Both edges of the gap belong to the minority spin. The valence bands are as high at Γ, to within 0.01 eV. Here k is in the reciprocal axes of the conventional cell."]}, "run_times": {"relaxation_and_ground_state": ["The learned potential PET-OMat, first guess at the structure, which DFT may not use (60 atoms): 61 s on 4 vCPUs (AMD EPYC).", "r²SCAN+rVV10 single point, 20 runs: from 7 s (60 atoms, 12 k-points, spin-polarised, light settings) to 74 s (60 atoms, 80 k-points, spin-polarised) on 16 vCPUs, summing to 8.0 min.", "r²SCAN+rVV10 relaxation, 11 runs: from 34 s (60 atoms, 18 k-points, spin-polarised, 2 steps) to 3.3 min (60 atoms, 18 k-points, spin-polarised, 14 steps) on 16 vCPUs (Intel Xeon), summing to 15 min.", "r²SCAN+rVV10 single point with band energies, 3 runs (60 atoms, spin-polarised): from 27 s (12 k-points, bands at 18 k-points) to 3.0 min (80 k-points, bands at 86 k-points) on 16 vCPUs (Intel Xeon), summing to 5.9 min.", "r²SCAN+rVV10+SOC single point with band energies (60 atoms, 12 k-points, bands at 18 k-points): 85 s on 16 vCPUs (Intel Xeon).", "Together these used 8.2 vCPU-hours."]}}